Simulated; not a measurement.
{"formula": "NaUCl6", "space_group": "C2/m", "property": "one free layer's structure and bands, and the energy to peel it off the crystal", "method": {"name": "r²SCAN+rVV10, with HSE06 for the gap that is marked so", "program": "dft", "known_error": "Layers with moments or a Hubbard U are all but untested against measurement, and in our tests of r²SCAN+rVV10 on others its exfoliation energies lay within the wide scatter of measurements for three crystals and 35% under the one measurement for a fourth, the gaps of 11 monolayers were on average a fifth narrower than tunnelling spectra give on a substrate (which itself narrows them), and the ionisation energies of three dichalcogenides were within 0.15 eV of the usual values on a substrate, so that with the narrow gaps their affinities came out 0.4 to 0.6 eV too large, while wide-gap BN's ionisation energy was 1.5 eV too small. Those tests were all without HSE06."}, "notes": ["Here k is in the reciprocal vectors of the layer's cell.", "The f electrons may fill other orbitals in each run in HSE06 or with spin–orbit coupling, which isn't checked, so those gaps are less sure.", "The layer's other figures leave out spin–orbit coupling.", "The free layer keeps the order of spins that it has within the crystal, and no other was tried.", "The shortest contact between the crystal's layers is Cl–Cl.", "The layer was relaxed with about 14 Å of vacuum between its images, keeping its symmetry, and wasn't tested for distortions or unstable vibrations. Its cell is converged to about 0.3% by its stress, with any steps made between relaxations in fixed cells.", "The space group and the ground state are the bulk crystal's, as are the sizes of the errors in the later notes, though their warnings about the method hold for the layer too.", "The remaining notes are on the crystal's structure and ground state.", "A partly filled 5f shell has several states in r²SCAN, and a calculation can end in one that is up to 0.1 eV per atom above the lowest, with another gap and another ranking of the magnetic orders. In our tests against measurement, r²SCAN bound uranium's fluorides and chlorides too strongly, by 0.06 to 0.24 eV per atom, and most at its highest valences.", "The ground state's moments on uranium are the spins alone, without the orbital moments that spin–orbit coupling brings. The real moments on uranium, and their order, may be quite different, or they may vanish.", "r²SCAN puts the filled 5f levels of uranium too high and the empty ones too low, so the real gap may be much wider than r²SCAN's, as it was by 1.5 to 2 eV in our tests of three dioxides.", "With spin–orbit coupling a gap in r²SCAN+rVV10 is usually too narrow, so it needn't be nearer the real one than the gap without.", "r²SCAN+rVV10 can choose the wrong magnetic order, or give one to a crystal that really has none."], "caution": "Some of these results are doubtful; see the notes after them.", "structure": {"free_layer": {"layer_group_in_its_standard_setting": "cmmm", "cell": {"a": 6.619, "b": 6.619, "gamma": 106.56}, "columns": ["element", "x", "y", "height_Å", "moment_within_its_sphere_μB"], "atoms": [["Na", 0.0, 0.0, 0.0, 0.0], ["U", 0.5, 0.5, 0.0, 1.09], ["Cl", 0.2719, 0.2719, -1.774, -0.04], ["Cl", 0.7281, 0.7281, -1.774, -0.04], ["Cl", 0.2622, 0.7378, 0.0, -0.03], ["Cl", 0.7378, 0.2622, 0.0, -0.03], ["Cl", 0.2719, 0.2719, 1.774, -0.04], ["Cl", 0.7281, 0.7281, 1.774, -0.04]], "relaxed_in": "r²SCAN+rVV10"}, "bulk_crystal": {"cell": {"a": 6.677, "b": 10.867, "c": 6.531, "beta": 106.51}, "sites": [["Na", "2a", 0, 0, 0], ["U", "2d", 0, 0.5, 0.5], ["Cl", "4i", 0.2483, 0, 0.7237], ["Cl", "8j", 0.2174, 0.3371, 0.7407]], "relaxed_in": "r²SCAN+rVV10", "starting_structure": "a calculated one from the Open Quantum Materials Database"}}, "values": {"exfoliation_energy_meV_per_Å2": 10.9, "exfoliation_energy_meV_per_atom": 57, "layer_band_gap_eV": 1.71, "layer_gap_is_direct": null, "layer_least_direct_gap_within_one_spin_eV": 1.71, "layer_least_direct_gap_at": "k = (0.5, 0)", "layer_band_gap_hse06_eV": 3.74, "layer_band_gap_with_spin_orbit_eV": 1.42, "layer_ionisation_energy_eV": 7.3, "layer_electron_affinity_eV": 5.59, "layer_magnetic_order": "ferromagnetic", "layer_net_moment_μB_per_formula_unit": 1.0, "layer_thickness_between_outermost_nuclei_Å": 3.55, "layer_strain_when_freed_percent": {"least": -0.9, "greatest": 1.4}, "layer_spacing_in_the_crystal_Å": 5.43, "shortest_contact_between_layers_Å": 3.67}, "ground_state": {"method": "r²SCAN+rVV10", "program": "dft", "energy_above_hull_meV_per_atom": 0, "magnetic_order": "ferromagnetic", "kind_of_order_is_decided_in_this_method": false}, "notes_on_the_results": {"notes": ["The layer's gap comes out indirect, with its valence top at Γ and its conduction bottom at k = (0.5, 0), but by under 0.1 eV, too little for the method to settle.", "In HSE06, by the DFT code, at the same positions and without spin–orbit coupling, the layer's gap is 3.74 eV. The crystal's gap in HSE06 is 3.69 eV.", "In the DFT code's r²SCAN+rVV10, the layer's gap is 1.42 eV with spin–orbit coupling and 1.71 eV without. The run with the coupling was started with the spins along the layer's normal.", "The layer keeps about the crystal's gap, which suggests that its f electrons fill the same orbitals. If they don't, the exfoliation energy may be far off.", "The remaining notes are on the crystal's structure and ground state.", "The magnetic order is undecided, since the lowest states are too close to rank with confidence.", "The gap depends on the order: in r²SCAN+rVV10 and on the same k-points, another state, with opposed spins and no net moment, has a gap that is 0.10 eV wider."]}, "run_times": {"this_property": ["r²SCAN+rVV10 single point, 5 runs (8 atoms, spin-polarised): from 15 s (80 k-points) to 40 s (16 k-points, cell with vacuum) on 4 vCPUs, summing to 2.2 min.", "r²SCAN+rVV10 single point, 2 runs (8 atoms, 80 k-points, spin-polarised): 9 to 13 s each on 16 vCPUs.", "r²SCAN+rVV10 relaxation in a fixed cell, 5 runs (8 atoms, 16 k-points, spin-polarised, cell with vacuum): from 10 s (4 steps) to 43 s (6 steps) on 16 vCPUs, summing to 92 s.", "r²SCAN+rVV10 single point with band energies, 7 runs (8 atoms, spin-polarised, cell with vacuum): from 8 s (8 k-points, bands at 15 k-points) to 38 s (16 k-points, bands at 36 k-points) on 16 vCPUs, summing to 2.2 min.", "HSE06 single point with band energies, 2 runs (8 atoms, 12 k-points, bands at 3 k-points, spin-polarised, cell with vacuum): 2.7 to 3.0 min each on 32 vCPUs (Intel Xeon).", "HSE06 single point with band energies, 2 runs (8 atoms, 30 k-points, bands at 2 k-points, spin-polarised): 64 s to 1.8 min each on 16 vCPUs (AMD EPYC).", "PBEsol+U single point, 4 runs (8 atoms, spin-polarised): from 6 s to 11 s (both of those: 18 k-points) on 4 vCPUs (AMD EPYC), summing to 34 s.", "PBEsol+U search for the lowest filling of the orbitals, 2 runs (8 atoms, spin-polarised, light settings): 64 s (9 k-points, cell with vacuum) and 67 s (18 k-points) on 4 vCPUs.", "r²SCAN+rVV10+SOC single point with band energies, 2 runs (8 atoms, 8 k-points, cell with vacuum): 18 s (with a search for the band edges over many further k-points) and 43 s (bands at 15 k-points) on 16 vCPUs.", "Together these used 5.5 vCPU-hours."]}}